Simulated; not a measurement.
{"formula": "ScAlGe2", "space_group": "I4/mmm", "property": "plasma frequency and Fermi velocity", "method": {"name": "r²SCAN", "program": "The DFT code and BoltzTraP2 26.3.1", "known_error": "In our tests on 28 metals, its plasma frequencies missed the measured ones by 13% in the median and were mostly too high, most of all in the magnets Fe and FeSn, at 1.7 and 2.6 times the measured."}, "notes": ["BoltzTraP2 interpolated the bands from 918 irreducible k-points. The sums over the Fermi surface are at 300 K, without spin–orbit coupling. The plasma frequency is Drude's, unscreened. All electrons are taken to have one mean free path λ, which isn't calculated. Correlations that make electrons heavier are left out."], "structure": {"cell": {"a": 3.915, "c": 18.455}, "sites": [["Sc", "4e", 0, 0, 0.1148], ["Al", "4d", 0, 0.5, 0.25], ["Ge", "4c", 0, 0.5, 0], ["Ge", "4e", 0, 0, 0.3486]], "relaxed_in": "r²SCAN", "starting_structure": "a calculated one from the Alexandria database"}, "values": {"plasma_frequency_eV": 4.38, "rms_fermi_velocity_1e5_m_per_s": 6.53, "resistivity_times_mean_free_path_1e-16_ohm_m2": 19.2, "lowest_plasma_frequency_eV": 3.83, "highest_plasma_frequency_eV": 4.63, "resistivity_times_mean_free_path_along_best_axis_1e-16_ohm_m2": 18.5, "resistivity_times_mean_free_path_along_worst_axis_1e-16_ohm_m2": 21.0}, "ground_state": {"method": "r²SCAN", "program": "dft", "energy_above_hull_meV_per_atom": 95, "magnetic_order": "none"}, "notes_on_the_results": {"notes": ["The plasma frequency is 4.63 eV in the ab plane and 3.83 along c, with a root mean square of 4.38. On their own k-mesh, these sums have 0.30 states per eV and atom at the Fermi level.", "The resistivity times λ is 18.5 × 10⁻¹⁶ Ω m² in the ab plane and 21.0 along c, with a harmonic mean of 19.2."]}, "run_times": {"this_property": ["r²SCAN single point with band energies, 2 runs (8 atoms, 400 k-points): 12 s (bands at 65 k-points) and 15 s (bands at 157 k-points) on 4 vCPUs (AMD EPYC).", "r²SCAN single point with band energies, 5 runs (8 atoms, 400 k-points): from 7 s (bands at 387 k-points) to 15 s (bands at 918 k-points) on 16 vCPUs (AMD EPYC), summing to 52 s.", "BoltzTraP2, band interpolation and Boltzmann transport, 4 runs (8 atoms, 4 bands): from 7 s (387 irreducible k-points) to 11 s (918 irreducible k-points) on 4 vCPUs (Intel Xeon), summing to 35 s.", "Together these used 18 vCPU-minutes."]}}